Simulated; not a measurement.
{"material": "amorphous Ti₈₅Zr₁₅ oxide", "nominal_atomic_percent": {"O": 66.67, "Ti": 28.33, "Zr": 5.0}, "how_its_cells_were_made": "The learned potential PET-MAD-S 1.6 cooled 6 melts of about 99 atoms (starting temperature 2900 to 3200 K) at 64 to 69 K/ps, with its pressure corrected to DFT's, to 45% of their starting temperature, and then to 300 K in a few ps. VASP, in r²SCAN+rVV10 without spin, then relaxed each glass's atoms and volume at 0 K. Springs kept the hot anions from pairing. So fast a quench leaves more disorder than a real glass has, and the composition may really crystallise or unmix.", "cell": "Number 2 of 6. One cell's values scatter about the glass's.", "atoms_in_the_cell": {"O": 66, "Ti": 28, "Zr": 5}, "structure": {"method": "A learned potential's quench, last relaxed in r²SCAN+rVV10 by our DFT code.", "cubic_cell_side_angstrom": 10.337, "positions_angstrom": {"O": [[4.49, 8.17, 9.9], [9.46, 8.99, 3.01], [1.91, 7.7, 9.88], [10.19, 8.96, 0.36], [1.36, 3.29, 10.32], [0.29, 8.68, 8.02], [3.03, 2.03, 4.84], [5.28, 0.94, 5.41], [6.84, 8.74, 2.26], [4.06, 7.82, 6.92], [2.32, 7.61, 4.7], [0.12, 9.46, 5.64], [4.19, 5.33, 7.24], [10.21, 6.82, 4.17], [8.47, 4.95, 3.75], [0.72, 3.61, 3.53], [6.82, 10.07, 9.94], [10.03, 1.47, 4.21], [10.16, 6.03, 9.19], [2.3, 4.53, 1.99], [5.8, 3.58, 5.79], [3.92, 3.17, 0.32], [3.3, 9.84, 5.5], [9.96, 4.71, 5.8], [0.99, 1.59, 6.86], [7.05, 2.24, 0.13], [8.26, 8.17, 8.9], [0.77, 1.68, 1.65], [5.78, 1.19, 2.64], [1.56, 7.47, 1.9], [8.79, 2.51, 6.02], [7.81, 0.35, 4.97], [8.25, 8.09, 5.24], [5.75, 8.87, 4.47], [4.24, 6.67, 1.74], [6.93, 1.88, 7.61], [6.22, 6.5, 8.46], [8.44, 0.61, 1.88], [6.61, 4.04, 1.96], [4.08, 9.03, 2.48], [4.93, 0.13, 7.69], [2.6, 4.71, 5.08], [6.75, 6.33, 2.74], [8.99, 3.32, 1.91], [3.79, 5.53, 9.83], [6.94, 5.83, 5.61], [2.45, 9.93, 7.92], [1.53, 4.18, 7.93], [3.07, 2.25, 8.44], [7.84, 4.72, 7.79], [1.74, 6.62, 6.95], [10.15, 5.47, 1.46], [8.77, 0.13, 7.5], [4.4, 4.03, 3.15], [0.91, 0.97, 9.57], [8.49, 7.0, 0.69], [9.15, 6.7, 7.06], [1.49, 9.93, 3.23], [5.62, 3.75, 8.59], [4.73, 6.35, 4.41], [2.69, 10.07, 0.43], [6.76, 8.96, 7.05], [3.13, 1.73, 2.31], [7.81, 4.81, 10.2], [7.43, 2.76, 3.99], [9.37, 2.86, 8.8]], "Ti": [[4.48, 6.9, 8.64], [0.95, 8.13, 3.49], [3.34, 6.23, 5.6], [7.74, 9.24, 3.93], [0.29, 7.06, 0.45], [6.86, 1.96, 5.64], [7.54, 3.19, 9.05], [2.42, 1.66, 0.63], [8.86, 6.23, 5.17], [5.37, 7.58, 2.98], [7.19, 2.11, 1.97], [3.86, 3.89, 8.87], [8.22, 6.28, 9.0], [3.24, 8.27, 0.92], [0.76, 2.56, 8.61], [1.27, 9.53, 9.38], [10.28, 0.46, 2.73], [8.13, 5.25, 1.67], [0.43, 3.7, 1.6], [2.65, 3.48, 3.77], [9.81, 0.89, 6.08], [3.95, 4.74, 1.41], [6.75, 0.12, 8.22], [6.16, 4.98, 7.06], [0.44, 5.48, 7.4], [5.13, 9.22, 6.21], [9.38, 3.38, 4.43], [8.84, 8.61, 7.15]], "Zr": [[8.12, 9.11, 0.73], [4.11, 0.48, 3.57], [6.23, 4.64, 3.95], [1.77, 8.65, 6.51], [3.3, 1.18, 6.75]]}}, "density": {"method": "The volume that VASP's r²SCAN+rVV10 gave after the learned potential's quench.", "known_error": "It was 4% from the measured density (root mean square) in 45 oxide glasses and dense films.", "g_per_cm3": 4.29}, "thermal_conductivity": {"method": "Calculated by the harmonic theory of Allen and Feldman, in r²SCAN+rVV10 without spin, by our plane-wave PAW DFT code. That relaxed the cell's atoms again at its volume, to 0.003 eV/Å, and found its force constants by perturbation theory, at 500 eV and Γ. They were interpolated to 4×4×4 wavevectors, with the long-ranged forces of the Born charges. A mode's diffusivity sums its couplings to the others by the heat flux, and we gave that sum's delta function a Gaussian's standard deviation of 1.3 meV, which is four spacings of the lower half of the modes. The modes have Bose–Einstein statistics, and the structure is frozen at every temperature. Anharmonicity, the long free paths of sound waves, any electrons' heat and a film's interfaces are left out.", "known_error": "It usually reads low, and it failed its check on films. For about 55 bulk oxide glasses at room temperature, it gave a median 0.8 of the measured value, and 0.65 to 1.1 for eight in ten. About a quarter of those were measured as diffusivities, which we multiplied by our own heat capacities. For 19 oxide and nitride films the median was 0.8 too, but that range was 0.5 to 1.6, and it predicted the changes between one laboratory's films no better than assuming none. In–Zn and In–Ga–Zn oxides read 0.45 to 0.75, and no oxide of Hf or Zr could be checked. Other temperatures are nearly unchecked, and the cold values can be much lower still, as Si₃N₄'s was at 100 K.", "cautions": ["Some of these results are doubtful; see the notes after them."], "at_300_k_w_per_m_k": 1.23, "along_x_y_and_z_at_300_k_w_per_m_k": [1.13, 1.33, 1.24], "by_temperature_w_per_m_k": {"100 K": 0.523, "150 K": 0.792, "200 K": 0.99, "250 K": 1.13, "300 K": 1.23, "400 K": 1.36, "500 K": 1.43, "600 K": 1.47}, "notes_on_the_results": {"cautions": ["In this cell, some interpolated modes away from Γ are imaginary, and are left out."]}}, "dielectric_response": {"method": "Perturbation theory in r²SCAN+rVV10 by our DFT code, on a shifted 2×2×2 mesh, with the ions' part from the harmonic modes at Γ. One soft mode can dominate that part in a cell.", "known_error": "These weren't themselves checked against measurements. In 356 oxide cells both constants were a median 2% above those of a method in VASP, whose static constant erred by about 25% against measured oxides. That one was 1.6 to 1.8 times too high for five of nine films with much La or Zr, and only 0.4 to 0.6 of the four highest measured constants, those of Nb₂O₅, SrTa₂O₆, LaLuO₃ and a bismuth borate.", "electronic_dielectric_constant": 5.74, "static_dielectric_constant": 34.3, "mean_born_charges_e": {"O": -2.7, "Ti": 5.37, "Zr": 5.61}}, "run_times": ["r²SCAN+rVV10 relaxation, perturbation theory with a field and Allen–Feldman sums in our DFT code (99 atoms): 492 s on 16 vCPUs (AMD EPYC)."]}